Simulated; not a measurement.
{"formula": "KBOF2", "space_group": "P2_1/c", "property": "point defect", "of": {"defect": "Pr on K's site", "site": ["K", "4e", 0.347, 0.7163, 0.8527]}, "method": {"name": "HSE06 supercell at one k-point, with the atoms held where r²SCAN left them after a search in PBEsol, and corrected for its size, with the 4f electrons of Pr held in the core, as many as Pr³⁺ has", "program": "VASP 6.6.1, with our DFT code for the band gap and the permittivities, and pydefect 0.10.1 for the correction", "known_error": "This sort of defect wasn't checked systematically, but donors' levels deeper than 0.1 eV were 0.3 eV from measured ones on average, and anion vacancies' 0.5 eV; any level at which the 4f shell of Pr gains or loses an electron is missing, and so is any charge that needs one."}, "notes": ["Each charge's spin was chosen at a k-point that splits degenerate levels, and in PBEsol unless another came close there, so a higher one may be the true one. Only the nearest neighbours are listed, so longer bonds may be left out.", "The remaining notes are on the crystal's structure and ground state.", "The gap in r²SCAN is typically 20 to 30% too narrow, by our tests."], "caution": "Some of these results are doubtful; see the notes after them.", "structure": {"cell": {"a": 9.732, "b": 6.919, "c": 15.077, "beta": 128.7}, "sites": [["K", "4e", 0.1039, 0.0928, 0.431], ["K", "4e", 0.2852, 0.5664, 0.5823], ["K", "4e", 0.347, 0.7163, 0.8527], ["B", "4e", 0.0844, 0.1476, 0.1762], ["B", "4e", 0.2859, 0.1079, 0.6913], ["B", "4e", 0.346, 0.2332, 0.8654], ["O", "4e", 0.1414, 0.2386, 0.6256], ["O", "4e", 0.1999, 0.1392, 0.2967], ["O", "4e", 0.3576, 0.0828, 0.8062], ["F", "4e", 0.051, 0.549, 0.6313], ["F", "4e", 0.0896, 0.7152, 0.3665], ["F", "4e", 0.2292, 0.5818, 0.1357], ["F", "4e", 0.3431, 0.1514, 0.9531], ["F", "4e", 0.421, 0.1662, 0.6827], ["F", "4e", 0.4902, 0.6547, 0.0692]], "relaxed_in": "r²SCAN", "starting_structure": "a measured one from the Crystallography Open Database"}, "values": {"host_band_gap_eV": 8.11, "stable_charges": [2, 1, 0], "further_charges_may_be_stable": true, "transition_levels": [{"charges": "+2/+1", "above_valence_band_eV": 5.34, "below_conduction_band_eV": 2.77}, {"charges": "+1/0", "above_valence_band_eV": 7.03, "below_conduction_band_eV": 1.08}]}, "ground_state": {"method": "r²SCAN", "program": "our DFT code", "energy_above_hull_meV_per_atom": 0, "magnetic_order": "none"}, "notes_on_the_results": {"notes": ["Charges from +2 to 0 were calculated, in a supercell of 120 atoms whose images lie 11.9 Å apart. There, at one mean-value k-point, away from Γ, VASP relaxed 15 defect structures with PBEsol, and then, with r²SCAN, the best at each charge that the defect held. A relaxation stops, often at its first step in the second functional, once it is predicted to gain under 4 meV more in the first or 8 meV in the second, and that gain is counted. One that runs out of steps may have up to 50 meV left. The size correction (after Kumagai and Oba) uses a static permittivity of 4.8 to 5.6 by axis. Of three sites it is on the one that is lowest at a charge of +2, by 0.26 and 0.76 eV in PBEsol. Its other charges were started only there, and on another site its levels may differ.", "VASP then ran HSE06 on three of the defect's structures and on the perfect cell, with the atoms held. Those are the states that were stable in r²SCAN or might become so, and the hybrid hasn't tested any other charge. The valence-band top is the perfect cell's highest level, moved by r²SCAN's step from its k-point to the true top, and the gap of 8.1 eV is HSE06's by our DFT code.", "As the Fermi level rises through the gap, the defect's charge goes from +2 to +1, then 0. (+2/+1) lies 5.34 eV above the valence-band top and 2.77 eV below the conduction-band bottom. (+1/0) lies 7.03 eV above the valence-band top and 1.08 eV below the conduction-band bottom. No negative state was found to be stable in the gap.", "Counting from the valence-band top, the study from r²SCAN's energies, in the same gap, has (+2/+1) at 5.37 eV; (+1/0) at 6.97 eV.", "At a charge of +2, it has 7 F at 2.37 to 2.69 Å and 2 O at 2.43 to 2.50 Å, where K had 2 O at 2.65 to 2.70 Å and 7 F at 2.65 to 3.05 Å. At a charge of +1, with one unpaired electron and 88% of the atoms' spin on one Pr, it has 7 F at 2.51 to 2.82 Å and 2 O at 2.52 to 2.57 Å, where K had 2 O at 2.65 to 2.70 Å and 7 F at 2.65 to 3.05 Å. At a charge of 0, with two unpaired electrons and 81% of the atoms' spin on one Pr, it has 2 O at 2.59 to 2.69 Å and 7 F at 2.64 to 3.09 Å, where K had 2 O at 2.65 to 2.70 Å and 7 F at 2.65 to 3.05 Å.", "The 4f electrons of Pr are held in the core, so any band edge, level or trapping that they would bring is left out. No run was made at a negative charge, since the search stops where PBEsol shows no level of the defect's own for more electrons, so such a state isn't ruled out.", "HSE06 often makes so wide a gap too narrow, by a few tenths of an eV or, in the widest, by over 2 eV, so levels may lie further from one edge or both than is given, and one just inside the true gap may be missed."]}, "run_times": {"this_property": ["Our DFT code, r²SCAN single point (60 atoms, 12 k-points): 32 s on 4 vCPUs (Intel Xeon Platinum 8375C).", "Our DFT code, HSE06 single point (60 atoms, 8 k-points): 3.5 min on 32 vCPUs (Intel Xeon).", "Our DFT code, r²SCAN single point with band energies (60 atoms, 45 k-points, bands at 4 k-points): 18 s on 16 vCPUs (Intel Xeon).", "Our DFT code, r²SCAN DFPT Γ-point phonons, permittivity and Born charges with their ground state (60 atoms, 12 k-points, further k-points of its own for the field's response): 9 s on one H100 GPU.", "pydefect, finite-size charge corrections, 12 runs: 2 to 3 s each on 4 vCPUs, summing to 28 s.", "Its runs, timed or not, include those on the perfect crystal, and the semilocal search for the defect's structures."]}}